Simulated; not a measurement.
{"property": "capture of carriers at a defect's level", "host": "monoclinic HfO₂", "formula": "HfO2", "space_group": "P2_1/c", "defect": "In on a site of Hf next to Sn on a site of Hf", "symbol": "In_Hf–Sn_Hf", "level": "(-1/-2)", "method": "Every value is calculated by DFT, and not measured, in our plane-wave PAW DFT code. Each is under its method's name: the screened hybrid HSE06; DD-r²SCAN, which is r²SCAN with a share of 1/ε∞ = 0.22 of unscreened exact exchange; the middle-range hybrid HISS; or plain r²SCAN, whose gap is too narrow. The cell has 144 sites, on r²SCAN's lattice, with one mean-value k-point and smooth cutoffs centred on 510 eV (HSE06 and HISS) and 540 eV (DD-r²SCAN and r²SCAN). Each charge's start came from a search of many sites, shapes and spins in r²SCAN and HSE06, on an earlier build. HSE06 relaxed those starts. To find two states that a downhill path joins, one charge's structure is then given the other charge and relaxed. Each method relaxed both states at those spins, and followed each along the line through the minima, with closed shells kept unpolarised. Lower electronic states were searched for at both minima's structures, and not at the other points. The points take a looser SCF tolerance than the default, which moved a test's energy by under 0.2 meV. Where the carrier leaves its orbital on the defect, the difference of the two curves is extended as a straight line. Levels have Kumagai and Oba's correction (Phys. Rev. B 89, 195205), and count from that method's own band edges. The ions beyond the cell are added, as a second vibration that a point charge displaces, to the relaxation energies, Huang–Rhys factors, light, barriers and cross-sections. Cross-sections follow Alkauskas, Yan and Van de Walle (Phys. Rev. B 90, 075202), on each method's anharmonic curves. All take HSE06's electron–phonon coupling with the bands within 26 meV of the edge, uncorrected for the cell's charge, and a point charge's Sommerfeld factor at HSE06's harmonic mean mass. That analysis is by our own code. There is no spin–orbit coupling, dispersion term, vibrational entropy or narrowing of the gap by vibrations.", "lab_check": {"result": "This kind missed most of the marks that were set before it was compared with measurements. Only its levels passed. The figures are HSE06's, mostly for Si, Ge and GaN, and no gate oxide or silicon nitride was checked.", "levels": "Passed in HSE06 and DD-r²SCAN, and missed in the other two. 55 of 57 were found, and missed by 0.13 eV on average (10% of the gap), and by up to 0.67. DD-r²SCAN's missed by 0.13, HISS's by 0.18 and r²SCAN's by 0.28. Differences within a host missed by 0.14 eV, which is 90% of their mean size, though those over 0.2 eV had the right sign in 93% of pairs. The only three in oxides (Ga₂O₃ and ZnO) were all about 0.4 eV too shallow (34 to 71% of their depth). HSE06's gaps of GaN and AlN are 8% too narrow, and the other hybrids' 5 to 16% too wide. Oxides' gaps may be further off.", "relaxation_energies": "Missed. 20 were too large by 0.17 eV on average (53% of the measured mean), as an offset and not a factor, and the other hybrids' were larger still. In GaN about 0.07 eV of that comes from how the measured ones are defined. Changes within a host were good to 28%, and those over 0.1 eV had the right sign in 96% of pairs. Ten phonon energies were 37% too low, largely as they leave out the ions beyond the cell.", "light": "Missed. All 16 energies were too low, by 0.45 eV on average (17%; DD-r²SCAN's missed by 12% and HISS's by 11%) and by up to 1.3 in ZnO, though changes over 0.2 eV within a host all had the right sign. Ten widths in GaN were within 11% on average, but their order was unreliable.", "cross_sections": "Missed badly. 30 of 44 got a value. The 16 that release under three times their relaxation energy were off by a median factor of 10, and by up to 10⁵. The other 14 were off by a median factor of about 6,000, and by up to 10¹⁰ or more, nearly all too low, as were all 7 at attractive centres.", "barriers": "Missed. The cross-sections' own had a value for only 11, which missed by 0.02 eV on average, or as much as their size. Of the 16 classical barriers on the curves, 8 were under 0.1 eV, and the rest were 0.12 to 2.3 eV. So a high barrier or a small cross-section here doesn't show that the real capture is slow."}, "known_error": "A random sample, of 69 levels of 25 defects, was repeated in HSE06 in a cell about twice as large, at one k-point. In gaps over 2 eV the levels moved by 0.3% of the gap on average, the relaxation energies by 1.5% of their mean and the barriers by 5% of theirs. In narrower gaps those were 1.3%, 7% and 27%, the last mostly in a few cases. Cross-sections typically moved under twofold, but at worst by over 10⁵ (in Ge). By the later, fuller set of those repeats, about one in nine distances between the minima, and one in seven Huang–Rhys factors, moved by 10% or more. Searching 26 crossings in all coordinates changed their barriers by about 20% of their mean, and lowered 5 by over 0.1 eV. In a small cell, VASP's HSE06 repeated 172 sums of the two relaxation energies to 0.3% of their mean in the wider gaps, and to 0.5% in the narrower. In one more it ended in another electronic state, and was 55% higher. A barrier that rests on an extended curve is rough. Searching 61 defects again, with three times the random moves, found a lower state at 7 of their 183 stable charges (4%).", "definitions": "Q is the mass-weighted distance along the straight line from the higher charge's minimum (x = 0) to the lower's (x = 1). A charge's relaxation energy is its energy at the other's structure above its own minimum. Its phonon energy is from the cell's curvature along Q about that minimum, and its Huang–Rhys factor counts the phonons in its relaxation. A barrier on the curves is the least classical energy at which the two states meet, with the carrier at its band's edge. Tunnelling or a crossing off the line can make a real activation energy far lower, and a repulsive centre's field adds to it. Marcus's is (released − λ)²/4λ, for the mean relaxation energy λ, where the two are within twofold. A capture is inverted if it releases more than the final charge's relaxation energy. Light's energies are vertical ones, between the level and that band's edge. They're given where they lie in the gap and both charges keep the carrier on the defect, and don't show that it glows. A width is at half height, for a Gaussian. It takes one vibration along the line for all those in the cell, and so is narrower than they would give wherever soft and stiff ones both take part. A cross-section is for direct capture by many phonons alone, into one final structure, and is the coefficient over √(3kT/m), with the density-of-states mass. It leaves out capture through excited or hydrogen-like states, other vibrations, Auger capture and light, so a real one can be far larger. The carrier is taken to be in its band, though many oxides trap holes by themselves. A host's atom between the sites, with an empty site beside it, has sometimes just swung aside by about 1 Å, with its bonds whole. A small v is a vacancy.", "notes_with_values_in_HSE06_unless_they_name_another_method": ["In this host HSE06 traps a hole with no defect, about 0.11 eV from its band's edge. So a defect binds one only by as much as its level is deeper than that.", "Some of these results are doubtful; see the notes after them."], "band_gap_eV": {"HSE06": 5.72, "DD-r²SCAN": 6.58, "HISS": 6.58, "r²SCAN": 4.59}, "level_above_valence_band_eV": {"HSE06": 5.07, "DD-r²SCAN": 5.64, "HISS": 5.86, "r²SCAN": 4.28}, "distance_between_the_minima_u½Å": {"HSE06": 1.95, "DD-r²SCAN": 2.05, "HISS": 2.11, "r²SCAN": 1.82}, "longest_move_of_an_atom_Å": {"HSE06": 0.2, "DD-r²SCAN": 0.21, "HISS": 0.23, "r²SCAN": 0.18}, "part_of_each_relaxation_energy_from_ions_beyond_the_cell_eV": 0.28, "states": [{"charge": -1, "net_spin_μB": 0, "structure_in_HSE06": "One In lies on a 7-fold site of Hf, with 7 O at 2.10 to 2.39 Å. One Sn lies on a 7-fold site of Hf, with 7 O at 2.03 to 2.44 Å. Those two atoms are 3.42 Å apart.", "relaxation_energy_eV": {"HSE06": 1.36, "DD-r²SCAN": 1.46, "HISS": 1.55, "r²SCAN": 1.22}, "phonon_energy_meV": {"HSE06": 53, "DD-r²SCAN": 53, "HISS": 54, "r²SCAN": 52}, "Huang_Rhys_factor": {"HSE06": 24.0, "DD-r²SCAN": 26.0, "HISS": 27.0, "r²SCAN": 21.0}}, {"charge": -2, "net_spin_μB": 1, "structure_in_HSE06": "One In lies on a 7-fold site of Hf, with 7 O at 2.10 to 2.42 Å. One Sn lies on a 7-fold site of Hf, with 7 O at 2.07 to 2.55 Å. Those two atoms are 3.44 Å apart.", "relaxation_is_a_rough_one_from_an_extended_curve_in": "HSE06, DD-r²SCAN, HISS and r²SCAN", "relaxation_energy_eV": {"HSE06": 1.13, "DD-r²SCAN": 1.21, "HISS": 1.31, "r²SCAN": 0.91}, "phonon_energy_meV": {"HSE06": 44, "DD-r²SCAN": 44, "HISS": 45, "r²SCAN": 43}, "Huang_Rhys_factor": {"HSE06": 23.0, "DD-r²SCAN": 24.0, "HISS": 26.0, "r²SCAN": 18.0}}], "electron_capture": {"reaction": "In_Hf–Sn_Hf(-1) + e⁻ → In_Hf–Sn_Hf(-2)", "centre": "repulsive", "energy_released_eV": {"HSE06": 0.65, "DD-r²SCAN": 0.94, "HISS": 0.72, "r²SCAN": 0.3}, "barrier_rests_on_an_extended_curve_in": "HSE06, DD-r²SCAN and HISS", "barrier_on_the_curves_eV": {"HSE06": 0.06, "DD-r²SCAN": 0.02, "HISS": 0.08}, "Marcus's_barrier_eV": {"HSE06": 0.07, "DD-r²SCAN": 0.03, "HISS": 0.09, "r²SCAN": 0.14}, "absorbed_light_that_frees_the_carrier_eV": {"HSE06": 2.02, "DD-r²SCAN": 2.41, "HISS": 2.27, "r²SCAN": 1.53}, "direct_multiphonon_cross_section_at_300_K_cm²": {"HSE06": 6.3e-17, "DD-r²SCAN": 3e-16, "HISS": 3.3e-17, "r²SCAN": 5.1e-18}, "its_range_among_the_hybrids_in_decades": 1.0, "in_HSE06": {"coupling_eV_per_u½Å": 0.075, "coupling_taken_at": "In_Hf–Sn_Hf(-2)", "Sommerfeld_factor_at_300_K": 0.009, "coefficient_at_300_K_cm³_per_s": 5.9e-10, "cross_section_cm²": {"150 K": 1.2e-17, "450 K": 1.5e-16}, "its_activation_energy_near_300_K_eV": 0.06}}, "hole_capture": {"reaction": "In_Hf–Sn_Hf(-2) + h⁺ → In_Hf–Sn_Hf(-1)", "centre": "attractive", "energy_released_eV": {"HSE06": 5.07, "DD-r²SCAN": 5.64, "HISS": 5.86, "r²SCAN": 4.28}, "barrier_on_the_curves_eV": {"HSE06": "over 2.5", "DD-r²SCAN": "over 2.5", "HISS": "over 2.5"}, "Marcus's_barrier_eV": {"HSE06": "over 2.5", "DD-r²SCAN": "over 2.5", "HISS": "over 2.5", "r²SCAN": 2.42}, "emitted_light_eV": {"HSE06": 3.7, "DD-r²SCAN": 4.17, "HISS": 4.31, "r²SCAN": 3.06}, "its_width_at_0_K_eV": {"HSE06": 0.64, "DD-r²SCAN": 0.65, "HISS": 0.67, "r²SCAN": 0.62}, "doubts_on_the_cross_section": "In HSE06 the capture releases over three times its relaxation energy, where one vibration gives far too little, and other routes usually take over. An attractive centre often captures much faster through its hydrogen-like states.", "direct_multiphonon_cross_section_at_300_K_cm²": {"HSE06": "under 1e-24", "DD-r²SCAN": "under 1e-24", "HISS": "under 1e-24", "r²SCAN": "under 1e-24"}, "in_HSE06": {"coupling_eV_per_u½Å": 0.01, "coupling_taken_at": "In_Hf–Sn_Hf(-2)", "Sommerfeld_factor_at_300_K": 30.0}}, "agreement_between_methods": {"the_level_lies": {"in the gap's upper half": "HSE06, DD-r²SCAN, HISS and r²SCAN"}, "the_lower_barrier_on_the_curves_is": {"the electron's": "HSE06, DD-r²SCAN, HISS and r²SCAN"}, "the_electron's_capture_is": {"not inverted": "HSE06, DD-r²SCAN, HISS and r²SCAN"}, "the_hole's_capture_is": {"inverted": "HSE06, DD-r²SCAN, HISS and r²SCAN"}, "range_of_λ_among_the_hybrids_as_percent_of_its_mean": 14}, "atoms_in_HSE06": {"orbital_that_takes_the_carrier": "By Löwdin's projections at x = 0.5 and one k-point, which can make like atoms differ, it has 44% on Sn1 (mostly s) and 6% on O5 (mostly p), and 5% on the half of the atoms that is furthest from the defect.", "bonds_and_near_distances_that_change_most_Å_from_-1_to_-2": ["O5–Sn1 2.111 → 2.328", "O4–Sn1 2.107 → 2.314", "O5–Hf3 2.283 → 2.146", "O8–Sn1 2.137 → 2.267", "O12–Sn1 2.437 → 2.548", "O4–Hf1 2.245 → 2.165"], "columns": "atom | place at x = 0, in Å from the defect's middle | move to x = 1, in Å | moments at x = 0 and 1, in μB | Bader charges likewise", "nearest_atoms": ["In1 | 1.34 0.17 -1.04 | 0.00 -0.01 0.01 | 0.00 0.00 | 2.05 2.05", "Sn1 | -1.34 -0.17 1.04 | -0.04 -0.01 -0.01 | 0.00 0.40 | 2.62 2.10", "O1 | -3.08 0.86 0.82 | -0.08 0.01 -0.03 | 0.00 0.06 | -1.35 -1.35", "O2 | -2.46 -1.69 1.84 | -0.03 -0.11 0.01 | 0.00 0.07 | -1.35 -1.35", "O3 | 3.13 -0.90 -0.75 | 0.03 0.03 -0.02 | 0.00 0.00 | -1.34 -1.34", "O4 | 0.17 -1.35 0.19 | 0.11 -0.10 -0.12 | 0.00 0.06 | -1.36 -1.37", "O5 | -0.68 1.19 2.52 | 0.07 0.14 0.12 | 0.00 0.08 | -1.38 -1.39", "O6 | 2.50 1.76 -1.81 | 0.00 0.00 0.00 | 0.00 0.00 | -1.34 -1.34", "O7 | -2.10 -0.87 -0.81 | -0.01 -0.01 -0.05 | 0.00 0.03 | -1.36 -1.36", "O8 | -0.30 1.34 -0.05 | 0.08 0.07 -0.04 | 0.00 0.06 | -1.37 -1.37", "O9 | 0.64 -1.28 -2.50 | 0.01 0.01 -0.04 | 0.00 0.00 | -1.38 -1.39", "O10 | 2.11 0.88 0.90 | 0.01 0.00 0.01 | 0.00 0.00 | -1.35 -1.35", "O11 | 0.14 1.30 -2.77 | -0.01 0.01 -0.02 | 0.00 0.00 | -1.40 -1.40", "O12 | -0.13 -1.31 2.82 | 0.04 -0.05 0.06 | 0.00 0.04 | -1.39 -1.39", "Hf1 | -0.90 -2.37 -1.50 | 0.02 0.00 -0.01 | 0.00 0.02 | 2.77 2.76", "Hf2 | 0.89 -2.80 1.56 | -0.01 0.01 -0.01 | 0.00 0.01 | 2.77 2.76", "Hf3 | -1.76 2.80 3.73 | 0.02 -0.01 0.00 | 0.00 0.01 | 2.77 2.76"]}, "curves_in_HSE06": {"columns": "x | Q in u½Å | the cell's energy in eV above its own minimum, of In_Hf–Sn_Hf(-1) | of In_Hf–Sn_Hf(-2). Brackets mark a point that the curve leaves out, as one charge's electrons are changing their state there or before it, and a dash one that wasn't obtained.", "points": ["-1.26 | -2.46 | 2.633 | –", "-0.96 | -1.88 | 1.427 | –", "-0.66 | -1.28 | 0.624 | –", "-0.34 | -0.67 | 0.159 | (1.098)", "0.00 | 0.00 | 0.000 | (0.787)", "0.25 | 0.49 | 0.076 | 0.479", "0.50 | 0.98 | 0.292 | 0.220", "0.75 | 1.46 | 0.631 | 0.056", "1.00 | 1.95 | 1.079 | 0.000", "1.40 | 2.72 | 1.984 | 0.140", "1.82 | 3.56 | 3.195 | 0.592", "2.27 | 4.44 | 4.700 | 1.389", "2.76 | 5.39 | 6.542 | 2.587"]}, "host_crystal": {"primitive_cell_Å": ["5.1136 0.0000 -0.0068", "0.0000 5.1816 0.0000", "-0.8647 0.0000 5.2237"], "supercell_matrix": [[-1, 2, -1], [1, 2, 1], [2, -1, -1]], "nearest_image_Å": 12.4, "means_over_directions_in_r²SCAN": {"optical_permittivity": 4.55, "static_permittivity": 17.6, "mean_longitudinal_optical_phonon_meV": 83}, "masses_of_one_band_and_valley_in_HSE06": {"electron": {"density_of_states": 1.6, "harmonic_mean": 1.3}, "hole": {"density_of_states": 3.1, "harmonic_mean": 2.7}}}, "notes_on_the_results": {"notes_with_values_in_HSE06_unless_they_name_another_method": ["This In_Hf–Sn_Hf(-2) lies 0.10 eV above the lowest that was found at that charge, and so is metastable. The level between the two charges' lowest states is at 4.97 eV from the valence band's edge.", "In_Hf–Sn_Hf(-2) is never the lowest charge (a negative U), by at least 0.26 eV: -1 and -3 are equal at 4.71 eV from the valence band's edge.", "In the search for starts this pair at -2 lay above its separated parts at every Fermi level, so there it isn't bound, and would last only while they can't move."]}, "run_times": ["HSE06 relaxation and search for lower electronic states in our DFT code, 4 runs (144 atoms): 33 to 41 s each on one H100.", "HSE06 in our DFT code: both charges' relaxations, the points of both curves, and the searches for lower electronic states (144 atoms): 220 s on one H100.", "HSE06 relaxation of the perfect supercell, and band edges in the primitive cell, in our DFT code (144 atoms): 19 s on one H200.", "HSE06 electron–phonon couplings with the band edges in our DFT code (144 atoms): 151 s on one H100.", "DD-r²SCAN in our DFT code: both charges' relaxations, the points of both curves, and the searches for lower electronic states (144 atoms): 254 s on one H100.", "DD-r²SCAN relaxation of the perfect supercell, and band edges in the primitive cell, in our DFT code (144 atoms): 17 s on one H200.", "HISS in our DFT code: both charges' relaxations, the points of both curves, and the searches for lower electronic states (144 atoms): 276 s on one H100.", "HISS relaxation of the perfect supercell, and band edges in the primitive cell, in our DFT code (144 atoms): 49 s on one H200.", "r²SCAN in our DFT code: both charges' relaxations, the points of both curves, and the searches for lower electronic states (144 atoms): 1,062 s on 32 vCPUs (Intel Xeon 6975P-C).", "r²SCAN relaxation of the perfect supercell, and band edges in the primitive cell, in our DFT code (144 atoms): 20 s on 32 vCPUs (AMD EPYC)."]}